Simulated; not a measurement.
{"formula": "TaNbMn2", "space_group": "P4/mmm", "property": "electric field gradients and quadrupole couplings", "method": {"name": "r²SCAN", "program": "dft", "known_error": "In our tests on 74 crystals, 83 quadrupole couplings of various elements lay typically 10% from the measured ones, and within 25% four times in five, though small ones can be far off."}, "notes": ["The gradients are for atoms at rest. Vzz is the tensor's principal value of largest size. A coupling is the size of eQVzz/h, for the isotope's tabulated quadrupole moment Q (Stone, IAEA, INDC(NDS)-0833, 2021).", "Spin–orbit coupling is left out, which can move the gradients at and beside Ta. In our tests it moved some heavy elements' by next to nothing, and Bi's in Bi₂Se₃ by over half."], "caution": "Some of these results are doubtful; see the notes after them.", "values": {"sites": {"Ta": {"Vzz_1e21_V_per_m2": -1.8, "asymmetry": 0.0, "isotope": "181Ta", "quadrupole_coupling_size_MHz": 138, "highest_NQR_line_MHz": 29.6}, "Nb": {"Vzz_1e21_V_per_m2": 0.73, "asymmetry": 0.0, "Vzz_axis": "along c", "isotope": "93Nb", "quadrupole_coupling_size_MHz": 5.63, "highest_NQR_line_MHz": 0.939}, "Mn": {"Vzz_1e21_V_per_m2": 0.58, "asymmetry": 0.94, "isotope": "55Mn", "quadrupole_coupling_size_MHz": 4.64, "highest_NQR_line_MHz": 1.24}}}, "structure": {"cell": {"a": 4.311, "c": 3.047}, "sites": [["Ta", "1a", 0, 0, 0], ["Nb", "1c", 0.5, 0.5, 0], ["Mn", "2e", 0, 0.5, 0.5]], "relaxed_in": "r²SCAN", "starting_structure": "a calculated one from the Alexandria database"}, "ground_state": {"method": "r²SCAN", "program": "dft", "energy_above_hull_meV_per_atom": 33, "magnetic_order": "none"}, "notes_on_the_results": {"notes": ["By Löwdin's projections, Nb's d orbitals hold 4.36 electrons, and dxy + dx²−y² − (dxz + dyz)/2 − dz² is 0.00, with z along the axis of Vzz. These counts move charge from anions to cations, so they compare only between sites with like neighbours, and to about 0.03 electron. A positive imbalance makes Vzz more positive, but uneven p orbitals, which aren't counted, often outweigh it.", "At Ta and Mn, a coarser mesh of k-points may change the gradient by up to a quarter, or by 0.04 × 10²¹ V/m² where it is small.", "Where the asymmetry is near 1, Vzz's sign and axis say little."]}, "run_times": {"this_property": ["r²SCAN single point with electric field gradients (4 atoms, 17,576 k-points): 11 s on 16 vCPUs (AMD EPYC).", "r²SCAN single point with electric field gradients (4 atoms, 6,800 k-points): 52 s on 4 vCPUs (Intel Xeon).", "r²SCAN single point (4 atoms, 3,630 k-points): 20 s on 4 vCPUs (Intel Xeon).", "Together these used 7.7 vCPU-minutes."]}}